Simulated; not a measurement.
{"formula": "Y2Al", "space_group": "P6_3/mmc", "property": "optical response and colour of a metal", "method": {"name": "r²SCAN", "program": "dft", "known_error": "In our tests on 21 metals, its reflectance near 633 nm missed the measured one by 4 percentage points in the median, but by 19 to 28 in copper, TiN and AuAl₂, and in an earlier test by 38 in VN."}, "notes": ["The spectrum is that of independent particles, without local fields or spin–orbit coupling. The free electrons' damping isn't calculated, but taken as 0.1 eV. The transitions between bands are smeared by 0.1 eV, and their lifetimes, which would smooth peaks and dips, are left out.", "A reflectance is a flat surface's at normal incidence, and the colour is that of its mirror reflection in daylight. They and ε are means over polarisations. The film is free-standing and has that mean ε, and the sunlight is AM1.5G. The sphere is far smaller than the wavelength, and a value for a range is a mean over photon energy. The dip is the lowest clear local minimum from 390 to 750 nm, and its place is only rough.", "These are the figures of the magnetic order that is given, and can change much with that order. The plasma energy and colour can be far off if the moments are false.", "The lowest plasmon is taken as the first energy at which ε₁ rises through zero with an ε₂ under 2, or under 5 if that zero is sharp. The strongest peak of energy loss can lie far higher. Over 8 eV ε₁ often grazes zero, so the plasmon can be many eV wide, and another zero could have counted. Its energy hasn't been tested against measurement."], "caution": "The crystal's structure or ground state is in some doubt; see the notes after the results.", "values": {"unscreened_plasma_energy_of_free_electrons_eV": 2.87, "least_unscreened_plasma_energy_over_polarisations_eV": 2.55, "polarisation_of_plasmon_and_onset": "along c", "lowest_plasmon_eV": 12.93, "interband_onset_eV": null, "reflectance_percent": {"450 nm": 43, "550 nm": 45, "633 nm": 50, "650 nm": 51}, "permittivity_at_633_nm": {"ε1": -1.2, "ε2": 14}, "dip_in_reflectance": {"wavelength_nm": 490, "reflectance_percent": 41}, "interband_ε2": {"0.5 eV": 27, "0.75 eV": 23, "1 eV": 25, "1.25 eV": 29, "1.5 eV": 28, "2 eV": 14, "3 eV": 13, "5 eV": 5.5}, "plasmonic_quality_−ε1/ε2_at_633_nm": 0.09, "colour_CIELAB": {"L*": 73, "a*": 4, "b*": 2, "C*": 5}, "sunlight_absorbed_by_an_opaque_piece_percent": 48, "daylight_through_a_10_nm_film_percent": 34, "width_of_hyperbolic_range_eV": 0.0, "absorption_of_a_small_sphere_in_water_um2_per_um3": {"400 to 700 nm": 18, "700 to 1350 nm": 5.6}, "mean_interband_ε2_from_800_to_2500_nm": 26}, "structure": {"cell": {"a": 5.258, "c": 6.684}, "sites": [["Y", "2a", 0, 0, 0], ["Y", "2c", "1/3", "2/3", 0.25], ["Al", "2d", "1/3", "2/3", 0.75]], "relaxed_in": "r²SCAN", "starting_structure": "a calculated one from the Alexandria database"}, "ground_state": {"method": "r²SCAN", "program": "dft", "energy_above_hull_meV_per_atom": 14, "magnetic_order": "ferromagnetic", "kind_of_order_is_decided_in_this_method": false}, "notes_on_the_results": {"notes": ["The free electrons' plasma energy is 2.87 eV (2.5 across c and 3.4 along c). The plasmon is given for light polarised along c, where the crystal conducts best. That polarisation's ε₁ first rises through zero at 0.97 eV, but with an ε₂ of 24 that is too damped to count as a plasmon. The lowest zero that is sharp, or has little loss, is the plasmon at 12.93 eV.", "Up to 8 eV, the mean ε₂ of the transitions between bands has local peaks of 29 at 1.2 eV and 6.0 at 6.4 eV. For light polarised along c, the ε₂ of the transitions between bands is already over 1 at 0.3 eV, the lowest energy that is looked at, so no onset is given. A clear window, in which it stays under 1 just above the plasmon, is looked for only where the plasmon lies under 5 eV.", "At 633 nm, by axis, ε is −2.2 + 15i across c and 0.71 + 12i along c. Depending on the polarisation, it reflects 52% across c and 45% along c, a contrast of 8 points by the unrounded values.", "The absorption of a small sphere of it in water has no strong, clear peak between 0.5 and 5 eV, but rises to 98 μm² per μm³ by 5 eV. The sphere's plasmon needs ε₁ near −3.5 and a small ε₂.", "From 2.96 eV to 3.57 eV, ε₁ is negative for one polarisation and positive for another, and that is the widest of several such stretches. But to count as hyperbolic it has to be larger in size than ε₂ in both, and no such range is 0.05 eV wide. Within that stretch it comes nearest at 3.24 eV, where ε is −1.9 + 12i across c and 3.7 + 9.4i along c.", "The remaining notes are on the crystal's structure and ground state.", "The crystal lies 14 meV per atom above another structure of this formula, one from the Materials Project in space group Pnma.", "The magnetic order is undecided, since the lowest states are too close to rank with confidence. DFT often gives a metal weak moments that the real one lacks, so this one's may not be real."]}, "run_times": {"this_property": ["r²SCAN single point with independent-particle optics (6 atoms, 800 k-points, 93 bands, k·p interpolation between the k-points, spin-polarised): 92 s on 4 vCPUs (AMD EPYC)."]}}